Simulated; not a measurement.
{"formula": "ScPtIn5", "space_group": "P4/mmm", "property": "optical response and colour of a metal", "method": {"name": "r²SCAN", "program": "dft", "known_error": "In our tests on 21 metals, its reflectance near 633 nm missed the measured one by 4 percentage points in the median, but by 19 to 28 in copper, TiN and AuAl₂, and in an earlier test by 38 in VN."}, "notes": ["The spectrum is that of independent particles, without local fields or spin–orbit coupling. The free electrons' damping isn't calculated, but taken as 0.1 eV. The transitions between bands are smeared by 0.1 eV, and their lifetimes, which would smooth peaks and dips, are left out.", "A reflectance is a flat surface's at normal incidence, and the colour is that of its mirror reflection in daylight. They and ε are means over polarisations. The film is free-standing and has that mean ε, and the sunlight is AM1.5G. The sphere is far smaller than the wavelength, and a value for a range is a mean over photon energy. The dip is the lowest clear local minimum from 390 to 750 nm, and its place is only rough.", "The lowest plasmon is taken as the first energy at which ε₁ rises through zero with an ε₂ under 2, or under 5 if that zero is sharp. The strongest peak of energy loss can lie far higher. Over 8 eV ε₁ often grazes zero, so the plasmon can be many eV wide, and another zero could have counted. Its energy hasn't been tested against measurement."], "values": {"unscreened_plasma_energy_of_free_electrons_eV": 5.34, "least_unscreened_plasma_energy_over_polarisations_eV": 3.89, "polarisation_of_plasmon_and_onset": "across c", "lowest_plasmon_eV": 12.0, "interband_onset_eV": null, "reflectance_percent": {"450 nm": 56, "550 nm": 63, "633 nm": 63, "650 nm": 63}, "permittivity_at_633_nm": {"ε1": -6.6, "ε2": 29}, "dip_in_reflectance": {"wavelength_nm": 440, "reflectance_percent": 55}, "interband_ε2": {"0.5 eV": 41, "0.75 eV": 34, "1 eV": 33, "1.25 eV": 30, "1.5 eV": 28, "2 eV": 27, "3 eV": 17, "5 eV": 5.1}, "plasmonic_quality_−ε1/ε2_at_633_nm": 0.23, "colour_CIELAB": {"L*": 83, "a*": -1, "b*": 5, "C*": 5}, "sunlight_absorbed_by_an_opaque_piece_percent": 36, "daylight_through_a_10_nm_film_percent": 18, "width_of_hyperbolic_range_eV": 0.0, "absorption_of_a_small_sphere_in_water_um2_per_um3": {"400 to 700 nm": 13, "700 to 1350 nm": 4.6}, "mean_interband_ε2_from_800_to_2500_nm": 32}, "structure": {"cell": {"a": 4.633, "c": 7.291}, "sites": [["Sc", "1a", 0, 0, 0], ["Pt", "1b", 0, 0, 0.5], ["In", "1c", 0.5, 0.5, 0], ["In", "4i", 0, 0.5, 0.2901]], "relaxed_in": "r²SCAN", "starting_structure": "a calculated one from the Alexandria database"}, "ground_state": {"method": "r²SCAN", "program": "dft", "energy_above_hull_meV_per_atom": 29, "magnetic_order": "none"}, "notes_on_the_results": {"notes": ["The free electrons' plasma energy is 5.34 eV (5.9 across c and 3.9 along c). The plasmon is given for light polarised across c, where the crystal conducts best. With the transitions between bands, the lowest plasmon lies at 12.00 eV, where that polarisation's ε₁ rises through zero and ε₂, with the free electrons' part, is 0.55.", "For light polarised across c, the ε₂ of the transitions between bands is already over 1 at 0.3 eV, the lowest energy that is looked at, so no onset is given. A clear window, in which it stays under 1 just above the plasmon, is looked for only where the plasmon lies under 5 eV.", "At 633 nm, depending on the polarisation, it reflects 61% across c and 67% along c, a contrast of 6 points.", "The absorption of a small sphere of it in water has no strong, clear peak between 0.5 and 5 eV, but rises to 93 μm² per μm³ by 5 eV. The sphere's plasmon needs ε₁ near −3.5 and a small ε₂.", "From 0.68 eV to 1.77 eV, ε₁ is negative for one polarisation and positive for another. But to count as hyperbolic it has to be larger in size than ε₂ in both, and no such range is 0.05 eV wide. Within that stretch it comes nearest at 0.92 eV, where ε is −23 + 32i across c and 7.6 + 48i along c."]}, "run_times": {"this_property": ["r²SCAN single point with independent-particle optics (7 atoms, 384 k-points, 192-point k-mesh for the optics, 103 bands, k·p interpolation between the k-points): 43 s on 4 vCPUs (AMD EPYC)."]}}